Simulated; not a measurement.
{"formula": "RhCuZn2", "space_group": "P4/mmm", "property": "orbital make-up of the electronic states", "method": {"name": "r²SCAN, with Löwdin's projections of the states", "program": "our DFT code", "known_error": "In our tests on 61 crystals, our DFT code and VASP agreed within 0.05 eV on a centre and 1 point on a share nine times in ten, but another choice of orbitals often changes a share by 10 to 60% of itself, and typically moves a centre by 0.1 eV, or by 0.3 for an early metal's d and 0.7 for a metal's p."}, "notes": ["Our DFT code projects the states on free atoms' orbitals, made orthogonal by Löwdin's method, and our own script averages over energy, so counts and shares are approximate.", "A shell's centre is the mean energy of the middle 80% of its filled states, over all its element's atoms, and its marks are the means around their 10% and 90% points. Its count includes its share of the bonds, so a formally empty shell has one too.", "In our tests against measurement (in arXiv:1505.05245 and arXiv:2007.11150), r²SCAN put the d states of Zn and Cd 1.6 to 3.2 eV too high.", "Energies are from the Fermi level, and states are counted down to −12 eV, or −17 for Zn 3d. A shell may have gaps between its marks, so its centre is a mean and needn't be a level. Weight in a distant band can pull a mark far out, and the centre too.", "Densities of states are of both spins, and are converged to about 5%, except beside narrow peaks and in dips. Those at the Fermi level are averaged over about 0.1 eV, so beside a steep edge they take in its tail."], "caution": "Some of these results are doubtful; see the notes after them.", "values": {"filled_shells": {"Rh 4d": {"electrons_per_atom": 8.8, "centre_eV": -2.52, "lower_mark_eV": -5.2, "upper_mark_eV": -1.0}, "Cu 3d": {"electrons_per_atom": 9.8, "centre_eV": -3.22, "lower_mark_eV": -4.4, "upper_mark_eV": -2.0}, "Zn 3d": {"electrons_per_atom": 10.0, "centre_eV": -7.56, "lower_mark_eV": -8.0, "upper_mark_eV": -6.8}}, "states_at_the_fermi_level_per_eV_per_atom": 0.2, "mean_states_per_eV_per_atom_in_ranges_from_the_fermi_level": {"−1.5 to 0 eV": 0.42, "−0.3 to 0 eV": 0.22, "0 to 0.3 eV": 0.2, "0 to 1.5 eV": 0.32}, "shares_at_the_fermi_level_percent": {"Rh 4d": 37, "Cu 3d": 4, "Zn 3d": 1, "the rest": 57}, "states_at_the_fermi_level_per_eV_per_atom_of_its_element": {"Rh 4d": 0.29, "Cu 3d": 0.034, "Zn 3d": 0.006}}, "structure": {"cell": {"a": 3.842, "c": 3.492}, "sites": [["Rh", "1a", 0, 0, 0], ["Cu", "1c", 0.5, 0.5, 0], ["Zn", "2e", 0, 0.5, 0.5]], "relaxed_in": "r²SCAN", "starting_structure": "a calculated one from the Open Quantum Materials Database"}, "ground_state": {"method": "r²SCAN", "program": "our DFT code", "energy_above_hull_meV_per_atom": 0, "magnetic_order": "none"}, "notes_on_the_results": {"notes": ["Within 1.5 eV of the Fermi level the density of states, per eV and atom and averaged over about 0.1 eV, is highest (0.59) at −1.35 eV. Within 1.5 eV of the Fermi level it is lowest (0.19) at +0.10 eV.", "The rest of the states lies in shells that aren't named, such as most elements' outer s, or in no orbital, as between the atoms. At the Fermi level it is so large that the named shells are a poor description. Most metals' empty p shells aren't projected on, so their neighbours' counts and shares take in part of that weight."]}, "run_times": {"this_property": ["Our DFT code, r²SCAN single point with density of states (4 atoms, 810 k-points, 5,491-point k-mesh for the density of states): 22 s on 4 vCPUs (AMD EPYC)."]}}